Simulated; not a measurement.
{"formula": "Nb3Cr3N", "space_group": "Fd-3m", "property": "pair of antisites", "of": {"defect": "Cr and Nb on each other's sites", "charge": 0}, "method": {"name": "r²SCAN supercell, relaxed in a fixed cell", "program": "dft", "known_error": "It wasn't checked against measurement; in our tests larger cells changed it by up to 0.52 eV, and may change it by more where the two atoms aren't neighbours or leave their sites."}, "notes": ["Two nearby atoms of unlike elements, from among Cr and Nb, were exchanged in a ferrimagnetic supercell of 56 atoms that repeats every 8.1 Å, and all atoms were relaxed in the fixed cell.", "An element's sites are numbered in the order in which the structure lists them.", "The remaining notes are on the crystal's structure and ground state.", "r²SCAN can give a metal moments that are too large, or that the real one lacks, and can choose the wrong order.", "r²SCAN puts the magnetic metals Cr, Fe and Co too low in energy beside many of their compounds, so this crystal's energy above the hull may be too high."], "values": {"energy_to_exchange_two_nearby_atoms_eV": 1.54}, "structure": {"origin_choice": 2, "cell": {"a": 11.461}, "sites": [["Nb", "48f", 0.4326, 0.125, 0.125], ["Cr", "16c", 0, 0, 0], ["Cr", "32e", 0.2039, 0.2039, 0.2039], ["N", "16d", 0.5, 0.5, 0.5]], "relaxed_in": "r²SCAN", "starting_structure": "a calculated one from the Materials Project"}, "ground_state": {"method": "r²SCAN", "program": "dft", "energy_above_hull_meV_per_atom": 107, "magnetic_order": "ferrimagnetic"}, "notes_on_the_results": {"notes": ["The cheapest pair is Cr2–Nb (2.78 Å), whose exchange takes 1.54 eV.", "The mean distance to the atoms that were nearest to each site goes from 2.51 to 2.59 Å with Nb on Cr2's site (6 Cr) and from 2.17 to 2.11 Å with Cr on Nb's site (2 N).", "The exchanged atoms' moments: Cr −2.3 μB, against +0.9 on its own site. Each is counted in a sphere whose size follows the atom's shortest bond, so part of a change can come from that. It changes the crystal's net moment by −3.24 μB.", "A learned potential (PET-OMat) gave DFT its first guesses, and found no other low minimum by pushing the atoms around this pair, leaving aside any in which it goes back. Also relaxed: Cr2–Nb (2.92 Å), at the same energy; Cr1–Nb (2.91 Å), 0.02 eV higher."]}, "run_times": {"this_property": ["The learned potential PET-OMat, relaxations of a supercell with an antisite pair (56 atoms, 3 defect positions): 30 s on 16 vCPUs (Intel Xeon).", "r²SCAN relaxation in a fixed cell, 6 runs (56 atoms, 25 k-points, spin-polarised): from 3.2 min (4 steps) to 9.7 min (7 steps) on 16 vCPUs, summing to 30 min.", "r²SCAN single point, 13 runs (spin-polarised): from 98 s (56 atoms, 25 k-points) to 27 min (56 atoms, 196 k-points) on 16 vCPUs, summing to 1.8 h.", "r²SCAN single point (28 atoms, 50 k-points, spin-polarised): 77 s on 4 vCPUs (Intel Xeon Platinum 8124M).", "Together these used 37 vCPU-hours.", "Its runs, timed or not, include those on the perfect crystal."]}}